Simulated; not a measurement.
{"formula": "Sc4Au2In5", "space_group": "P2/m", "property": "orbital make-up of the electronic states", "method": {"name": "r²SCAN, with Löwdin's projections of the states", "program": "our DFT code", "known_error": "In our tests on 61 crystals, our DFT code and VASP agreed within 0.05 eV on a centre and 1 point on a share nine times in ten, but another choice of orbitals often changes a share by 10 to 60% of itself, and typically moves a centre by 0.1 eV, or by 0.3 for an early metal's d and 0.7 for a metal's p."}, "notes": ["Our DFT code projects the states on free atoms' orbitals, made orthogonal by Löwdin's method, and our own script averages over energy, so counts and shares are approximate.", "A shell's centre is the mean energy of the middle 80% of its filled states, over all its element's atoms, and its marks are the means around their 10% and 90% points. Its count includes its share of the bonds, so a formally empty shell has one too.", "Energies are from the Fermi level, and states are counted down to −12 eV, or −17 for Sc 3d, In 5s and In 5p. A shell may have gaps between its marks, so its centre is a mean and needn't be a level. Weight in a distant band can pull a mark far out, and the centre too.", "Densities of states are of both spins, and are converged to about 5%, except beside narrow peaks and in dips. Those at the Fermi level are averaged over about 0.1 eV, so beside a steep edge they take in its tail.", "The rest of the states lies in shells that aren't named, such as most elements' outer s, or in no orbital, as between the atoms. Most metals' empty p shells aren't projected on, so their neighbours' counts and shares take in part of that weight.", "The d shell of Sc is wide enough to take in part of the neighbours' states, so its weight in the filled states and at the Fermi level can be too high.", "These states are calculated without spin–orbit coupling, which would split Au 5d and In 5p."], "values": {"filled_shells": {"Sc 3d": {"electrons_per_atom": 1.9, "centre_eV": -1.97, "lower_mark_eV": -5.9, "upper_mark_eV": -0.2}, "Au 5d": {"electrons_per_atom": 9.5, "centre_eV": -5.52, "lower_mark_eV": -6.5, "upper_mark_eV": -4.3}, "In 5s": {"electrons_per_atom": 1.2, "centre_eV": -5.68, "lower_mark_eV": -8.2, "upper_mark_eV": -2.3}, "In 5p": {"electrons_per_atom": 2.3, "centre_eV": -2.76, "lower_mark_eV": -6.8, "upper_mark_eV": -0.6}}, "states_at_the_fermi_level_per_eV_per_atom": 0.46, "mean_states_per_eV_per_atom_in_ranges_from_the_fermi_level": {"−1.5 to 0 eV": 0.56, "−0.3 to 0 eV": 0.51, "0 to 0.3 eV": 0.54, "0 to 1.5 eV": 0.63}, "shares_at_the_fermi_level_percent": {"Sc 3d": 57, "In 5p": 27, "In 5s": 3, "Au 5d": 2, "the rest": 10}, "states_at_the_fermi_level_per_eV_per_atom_of_its_element": {"Sc 3d": 0.72, "Au 5d": 0.062, "In 5s": 0.035, "In 5p": 0.27}}, "structure": {"cell": {"a": 7.602, "b": 3.364, "c": 9.453, "beta": 94.36}, "sites": [["Sc", "2m", 0.2761, 0, 0.5694], ["Sc", "2m", 0.3071, 0, 0.1365], ["Au", "2n", 0.4198, 0.5, 0.362], ["In", "1b", 0, 0.5, 0], ["In", "2n", 0.0366, 0.5, 0.3287], ["In", "2n", 0.3431, 0.5, 0.8604]], "relaxed_in": "r²SCAN", "starting_structure": "a calculated one from the Alexandria database"}, "ground_state": {"method": "r²SCAN", "program": "our DFT code", "energy_above_hull_meV_per_atom": 27, "magnetic_order": "none"}, "notes_on_the_results": {"notes": ["Within 1.5 eV of the Fermi level the density of states, per eV and atom and averaged over about 0.1 eV, is highest (1.13) at the upper end of that range. Within 1.5 eV of the Fermi level it is lowest (0.40) at +1.00 eV."]}, "run_times": {"this_property": ["Our DFT code, r²SCAN single point with density of states (11 atoms, 220 k-points, 1,260-point k-mesh for the density of states): 41 s on 16 vCPUs (AMD EPYC)."]}}